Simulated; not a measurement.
{"formula": "Hf2TiAgN", "space_group": "P4/mmm", "property": "Bader charges", "method": {"name": "r²SCAN, with Bader's analysis of the density", "program": "our DFT code", "known_error": "In our tests on over 100 crystals, our DFT code's and VASP's mean charges of an element differed by 0.01 e in the median, and by about 0.3 e at most, in perchlorates, where our DFT code's match a calculation with all the electrons."}, "notes": ["A Bader charge is not an oxidation state: in a salt it's usually smaller, and in an alloy it also counts how the atoms share the space.", "Our own script averages the atoms' charges, and gives any maximum of the density on a bond between two like atoms of a non-metal or metalloid to those atoms.", "Electrons between the atoms, as in an electride, count as an atom's unless the density has a maximum there.", "The values leave out spin–orbit coupling.", "The remaining notes are on the crystal's structure and ground state.", "r²SCAN can give a metal moments that are too large, or that the real one lacks, and can choose the wrong order."], "structure": {"cell": {"a": 4.427, "c": 4.109}, "sites": [["Hf", "2e", 0, 0.5, 0.5], ["Ti", "1a", 0, 0, 0], ["Ag", "1c", 0.5, 0.5, 0], ["N", "1b", 0, 0, 0.5]], "relaxed_in": "r²SCAN", "starting_structure": "a calculated one from the Alexandria database"}, "values": {"mean_charges_e": {"Hf": 1.44, "Ti": 1.15, "Ag": -1.89, "N": -2.13}, "mean_basin_volumes_Å3": {"Hf": 15.1, "Ti": 12.1, "Ag": 26.3, "N": 11.9}}, "ground_state": {"method": "r²SCAN", "program": "our DFT code", "energy_above_hull_meV_per_atom": 75, "magnetic_order": "antiferromagnetic"}, "run_times": {"this_property": ["Our DFT code, r²SCAN single point with Bader charges (10 atoms, 512 k-points, spin-polarised): 27 s on 16 vCPUs (Intel Xeon)."]}}